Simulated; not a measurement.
{"formula": "Cs2NpBr2Cl4", "space_group": "I4/mmm", "property": "magnetic ground state among collinear orders", "method": {"name": "r²SCAN+U (U = 1 eV on Np)", "program": "dft", "known_error": "Our tests don't give its error for the magnetic order of a compound of Np or Pu, and it can choose the wrong order, or give one to a crystal that really has none."}, "notes": ["The moments are spins alone, and a site's is that within a sphere whose radius is about 0.4 of its atom's shortest bond.", "The values with spin–orbit coupling rest on a further run, with no atom moved and the spins started along c. All the others leave it out. A small change in an actinide's spin doesn't show that the coupling matters little.", "The moments on neptunium are the spins alone, without the orbital moment, which opposes the spin and is usually as large or larger. The real moments on neptunium, and their order, may be quite different, or they may vanish.", "With spin–orbit coupling a gap in r²SCAN+U is usually too narrow, so it needn't be nearer the real one than the gap without."], "caution": "Some of these results are doubtful; see the notes after them.", "structure": {"cell": {"a": 7.714, "c": 10.836}, "sites": [["Cs", "4d", 0, 0.5, 0.25], ["Np", "2a", 0, 0, 0], ["Br", "4e", 0, 0, 0.2561], ["Cl", "8h", 0.239, 0.239, 0]], "relaxed_in": "r²SCAN+U (U = 1 eV on Np)", "starting_structure": "a calculated one from the Alexandria database"}, "values": {"magnetic_order": "antiferromagnetic", "kind_of_order_is_decided_in_this_method": false, "net_moment_μB_per_formula_unit": 0.0, "site_moments_μB": {"Np": [2.88, -2.88]}, "with_spin_orbit": {"sizes_of_spin_moments_μB": {"Np": 2.74}}, "without_it_on_the_same_k_points": {"sizes_of_spin_moments_μB": {"Np": 2.88}}, "list_of_orders": [{"order": "the ground state's order (spins opposed in all of the Np–Np pairs at 7.69 Å)", "energy_meV_per_magnetic_atom": -0.3}, {"order": "spins opposed in half of the Np–Np pairs at 7.69 Å", "energy_meV_per_magnetic_atom": -0.1}, {"order": "parallel spins", "energy_meV_per_magnetic_atom": 0}, {"order": "no moments", "energy_meV_per_magnetic_atom": 2823}]}, "ground_state": {"method": "r²SCAN+U", "program": "dft", "energy_above_hull_meV_per_atom": 4}, "notes_on_the_results": {"notes": ["By their coarse meshes of k-points, the list's energies can be several meV off.", "The magnetic order is undecided, since the lowest states are too close to rank with confidence. One of them has a net moment of 3.0 μB per formula unit, and the values are for another. Spins are opposed in all of the Np–Np pairs at 7.69 Å and in none at 7.71 Å. The spins form alternating (001) layers, 5.4 Å apart. With its spins parallel, the net moment is 3.00 μB per formula unit, which counts the spin outside the spheres too. The spins lie 7.7 Å or more apart and hardly couple, so they would be paramagnetic at all but the lowest temperatures.", "This is the lowest state found from four collinear starts. The list's distances and energies, per Np, are from rougher runs with fewer k-points, on the structure relaxed from parallel spins. With the full k-points, and relaxed only where that promised a gain, this state lies 0.3 meV per Np below parallel spins. Relaxing this order promised next to no gain, so its structure is the one to which the parallel start relaxed. The gap depends on the order: in r²SCAN+U and on the same k-points, another state, with a net moment of 3.0 μB per formula unit, has a gap that is 0.14 eV narrower. In the list, the state at +2823 is a metal.", "The electrons with a U may settle in several states, and this is the lowest that a search found in this cell. A run that starts from free atoms' orbitals, with high parallel spins, ends instead in another insulating state. That lies 79 meV per atom above the lowest state that a search of the orbitals finds, with both on a starting guess that a learned potential had relaxed and DFT hadn't."]}}